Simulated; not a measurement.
{"formula": "HfCr2", "space_group": "Fd-3m", "property": "optical response and colour of a metal", "method": {"name": "r²SCAN", "program": "dft", "known_error": "In our tests on 21 metals, its reflectance near 633 nm missed the measured one by 4 percentage points in the median, but by 19 to 28 in copper, TiN and AuAl₂, and in an earlier test by 38 in VN."}, "notes": ["The spectrum is that of independent particles, without local fields or spin–orbit coupling. The free electrons' damping isn't calculated, but taken as 0.1 eV. The transitions between bands are smeared by 0.1 eV, and their lifetimes, which would smooth peaks and dips, are left out.", "A reflectance is a flat surface's at normal incidence, and the colour is that of its mirror reflection in daylight. They and ε are means over polarisations. The film is free-standing and has that mean ε, and the sunlight is AM1.5G. The sphere is far smaller than the wavelength, and a value for a range is a mean over photon energy.", "These are the figures of the magnetic order that is given, and can change much with that order. The plasma energy and colour can be far off if the moments are false. Its magnetic order, with its orbitals, has less symmetry than the structure, and so adds to any difference between polarisations. Domains, or warmth, would average that part out.", "The lowest plasmon is taken as the first energy at which ε₁ rises through zero with an ε₂ under 2, or under 5 if that zero is sharp. The strongest peak of energy loss can lie far higher. Over 8 eV ε₁ often grazes zero, so the plasmon can be many eV wide, and another zero could have counted. Its energy hasn't been tested against measurement.", "The remaining notes are on the crystal's structure and ground state.", "r²SCAN puts the magnetic metals Cr, Fe and Co too low in energy beside many of their compounds, so one that has been made can seem unstable, most of all where that element is among its competing phases.", "r²SCAN can give a metal moments that are too large, or that the real one lacks, and can choose the wrong order."], "caution": "The crystal's structure or ground state is in some doubt; see the notes after the results.", "structure": {"origin_choice": 2, "cell": {"a": 7.224}, "sites": [["Hf", "8a", 0.125, 0.125, 0.125], ["Cr", "16d", 0.5, 0.5, 0.5]], "relaxed_in": "r²SCAN", "starting_structure": "a calculated one from the Materials Project"}, "values": {"unscreened_plasma_energy_of_free_electrons_eV": 1.81, "polarisation_of_plasmon_and_onset": "in the direction in which the crystal conducts best", "lowest_plasmon_eV": 9.01, "interband_onset_eV": null, "reflectance_percent": {"450 nm": 54, "550 nm": 60, "633 nm": 58, "650 nm": 58}, "permittivity_at_633_nm": {"ε1": 3.0, "ε2": 30}, "interband_ε2": {"0.5 eV": 49, "0.75 eV": 52, "1 eV": 50, "1.25 eV": 42, "1.5 eV": 40, "2 eV": 30, "3 eV": 18, "5 eV": 8.7}, "colour_CIELAB": {"L*": 81, "a*": -1, "b*": 4, "C*": 4}, "sunlight_absorbed_by_an_opaque_piece_percent": 40, "daylight_through_a_10_nm_film_percent": 17, "width_of_hyperbolic_range_eV": null, "absorption_of_a_small_sphere_in_water_um2_per_um3": {"400 to 700 nm": 12, "700 to 1350 nm": 3.5}, "mean_interband_ε2_from_800_to_2500_nm": 47}, "ground_state": {"method": "r²SCAN", "program": "dft", "energy_above_hull_meV_per_atom": 85, "magnetic_order": "antiferromagnetic"}, "notes_on_the_results": {"notes": ["The DFT code found the electrons' ground state again for the spectrum, with its own PAW datasets, at the structure that an earlier build had relaxed. The spectrum's ε₁ includes, at each photon energy, the part from the empty bands above those that are summed, and from the atoms' cores where their datasets allow that.", "The free electrons' plasma energy is 1.81 eV (2.3 along a, 1.5 at 4° from b and 1.5 at 4° from c). The plasmon is given for light polarised in the direction in which the crystal conducts best. That polarisation's ε₁ first rises through zero at 0.56 eV, but with an ε₂ of 46 that is too damped to count as a plasmon. The lowest zero that is sharp, or has little loss, is the plasmon at 9.01 eV.", "For light polarised in the direction in which the crystal conducts best, the ε₂ of the transitions between bands is already over 1 at 0.3 eV, the lowest energy that is looked at, so no onset is given. A clear window, in which it stays under 1 just above the plasmon, is looked for only where the plasmon lies under 5 eV.", "At 633 nm, depending on the polarisation, the reflectance runs from 55 to 60%, a contrast of 4 points by the unrounded values.", "The absorption of a small sphere of it in water has no strong, clear peak between 0.5 and 5 eV, but rises to 60 μm² per μm³ by 5 eV. The sphere's plasmon needs ε₁ near −3.5 and a small ε₂.", "From 0.3 eV, the lowest energy that is looked at, to 0.55 eV, ε₁ is negative for one polarisation and positive for another, and that is the widest of several such stretches. But to count as hyperbolic it has to be larger in size than ε₂ in both, and no such range is 0.05 eV wide. Within that stretch it comes nearest at 0.40 eV, where ε is −34 + 86i along a and 33 + 59i along b.", "The order of its spins splits polarisations that the structure makes alike, so its contrast between polarisations and any hyperbolic range may owe something to that order, and aren't given as values.", "The remaining notes are on the crystal's structure and ground state.", "In its magnetic order, a distortion strains the crystal by up to 2.7% and shifts atoms by up to 0.03 Å, which is averaged out in the structure that is given."]}, "run_times": {"this_property": ["r²SCAN single point with independent-particle optics (12 atoms, 490 k-points, 118 empty bands, k·p interpolation between 245 of the k-points, spin-polarised): 4.0 min on 16 vCPUs (Intel Xeon)."]}}